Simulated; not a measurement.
{"formula": "LaCuAuGe2", "space_group": "I-4m2", "property": "relaxed structure and formation energy", "method": {"name": "r²SCAN", "program": "our DFT code", "known_error": "On alloys and other crystals with few anions or none in our tests, it missed measured formation enthalpies by 0.05 eV per atom and volumes by 1.5% on average. Its competing phases and elements may have used any of our builds. Put on one zero, their energies agreed within 0.13 meV per atom in nine of ten, but about one magnetic run in fifty ended in another state."}, "notes": ["A learned potential took the relaxation's first steps, and DFT finished it. No distortion of lower symmetry was looked for, except any that an order of spins or orbitals brings, so the crystal may be unstable against one.", "The values with spin–orbit coupling rest on a further run, with no atom moved. All the others leave it out. In our tests on six compounds, our DFT code and VASP differed by 0.01 eV per atom on average in the coupling's effect on the formation energy.", "The hull is built from a list of measured and predicted phases of these elements, in the same method. Most of those were relaxed by a learned potential and then loosely by DFT, which in a few left the potential's cell as it was.", "In our tests the cohesive energies of 22 transition metals missed by 0.4 eV per atom on average, and a compound carries its elements' errors in proportion.", "The states at the Fermi level are averaged over about 0.1 eV.", "The formation energy is relative to double hcp La, fcc Cu, fcc Au and diamond Ge.", "Our list of phases has no other structure of this formula, so none was compared."], "structure": {"cell": {"a": 4.314, "c": 10.5}, "sites": [["La", "2a", 0, 0, 0], ["Cu", "2c", 0, 0.5, 0.25], ["Au", "2d", 0, 0.5, 0.75], ["Ge", "4e", 0, 0, 0.3811]], "relaxed_in": "r²SCAN", "before_relaxation": {"source": "a calculated one from the Open Quantum Materials Database", "space_group": "I-4m2", "cell": {"a": 4.323, "c": 10.621}, "sites": [["La", "2a", 0, 0, 0], ["Cu", "2c", 0, 0.5, 0.25], ["Au", "2d", 0, 0.5, 0.75], ["Ge", "4e", 0, 0, 0.3821]]}}, "values": {"formation_energy_eV_per_atom": -0.618, "energy_above_hull_meV_per_atom": 3, "cohesive_energy_eV_per_atom": 4.42, "band_gap_eV": 0.0, "states_at_fermi_level_per_eV_per_atom": 0.26, "unenhanced_sommerfeld_coefficient_mJ_per_K2_per_mol_of_atoms": 0.61, "density_g_per_cm3": 9.26, "volume_Å3_per_atom": 19.54, "magnetic_order": "none", "formation_energy_with_spin_orbit_eV_per_atom": -0.63, "band_gap_with_spin_orbit_eV": 0.0, "states_at_fermi_level_with_spin_orbit_per_eV_per_atom": 0.26, "dimensions_of_bonding": 3, "is_polar": false, "nearest_neighbours_Å": {"Ge–Ge": 2.5, "Au–Ge": 2.56, "Cu–Ge": 2.56, "La–Ge": 3.3}, "neighbours": {"La": "8 Ge at 3.30 Å, 4 Cu at 3.40 Å and 4 Au at 3.40 Å", "Cu": "4 Ge at 2.56 Å, 4 Au at 3.05 Å and 4 La at 3.40 Å", "Au": "4 Ge at 2.56 Å, 4 Cu at 3.05 Å and 4 La at 3.40 Å", "Ge": "1 Ge at 2.50 Å, 2 Cu at 2.56 Å, 2 Au at 2.56 Å and 4 La at 3.30 Å"}, "lowest_mixture_of_other_formulas": [{"formula": "LaAu2Ge2", "space_group": "I4/mmm", "share_of_atoms": 0.5, "formation_energy_eV_per_atom": -0.643, "structure_is_by_analogy": true}, {"formula": "LaCu2Ge2", "space_group": "I4/mmm", "share_of_atoms": 0.5, "formation_energy_eV_per_atom": -0.601, "structure_is_from": "the Materials Project"}], "energy_above_that_mixture_meV_per_atom": 3}, "notes_on_the_results": {"notes": ["No lower state came from starting with parallel spins."]}, "run_times": {"relaxation_and_ground_state": ["The learned potential PET-MAD, first guess at the structure, which DFT may not use (5 atoms): 13 s on 4 vCPUs (AMD EPYC).", "Our DFT code, r²SCAN single point, 5 runs (5 atoms): from 8 s (128 k-points, spin-polarised) to 16 s (864 k-points) on 4 vCPUs (AMD EPYC), summing to 56 s.", "Our DFT code, r²SCAN relaxation, 2 runs (5 atoms): 17 s (400 k-points, 5 steps) and 26 s (864 k-points, 4 steps) on 4 vCPUs (AMD EPYC).", "Our DFT code, r²SCAN single point with band energies (5 atoms, 512 k-points, bands at 199 k-points): 19 s on 4 vCPUs (AMD EPYC).", "Our DFT code, r²SCAN single point with density of states (5 atoms, 243 k-points, 1,944-point k-mesh for the density of states): 17 s on 4 vCPUs (AMD EPYC).", "Our DFT code, r²SCAN+SOC single point with density of states (5 atoms, 243 k-points, 1,944-point k-mesh for the density of states): 16 s on 16 vCPUs (AMD EPYC).", "Together these used 14 vCPU-minutes."]}}